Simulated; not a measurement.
{"formula": "Zr3Pd3Sb4", "space_group": "I-43d", "property": "Mössbauer parameters", "of": {"nucleus": "121Sb"}, "method": {"name": "r²SCAN", "program": "dft", "known_error": "In our tests its isomer shifts missed 16 measured ones by 0.5 mm/s on average, and its quadrupole couplings missed 83 measured ones of various elements, three of them Sb's, by 10% in the median."}, "notes": ["The parameters are for atoms at rest. Velocities are for the γ ray of 37.13 keV. The coupling is eQVzz, for the ground level's tabulated quadrupole moment Q of −543 mb (Stone, IAEA, INDC(NDS)-0833, 2021).", "The isomer shift is against InSb, from the density at the nucleus by a straight line that is fitted to the measured shifts of 16 sites. In our tests that line put InSb itself at +0.47 mm/s, and not at zero. How well it ranks similar crystals hasn't been tested.", "Spin–orbit coupling is left out, which can move the gradients at and beside Sb. In our tests it moved some heavy elements' by next to nothing, and Bi's in Bi₂Se₃ by over half."], "caution": "The crystal's structure or ground state is in some doubt; see the notes after the results.", "values": {"sites": {"Sb": {"isomer_shift_mm_per_s": 1.19, "quadrupole_coupling_mm_per_s": 5.08, "Vzz_1e21_V_per_m2": -11.6, "asymmetry": 0, "Vzz_axis": "along ⟨111⟩"}}}, "structure": {"cell": {"a": 9.419}, "sites": [["Zr", "12a", 0.375, 0, 0.25], ["Pd", "12b", 0.875, 0, 0.25], ["Sb", "16c", 0.089, 0.089, 0.089]], "relaxed_in": "r²SCAN", "starting_structure": "a calculated one from the Alexandria database"}, "ground_state": {"method": "r²SCAN", "program": "dft", "energy_above_hull_meV_per_atom": 58, "magnetic_order": "none"}, "notes_on_the_results": {"notes": ["By Löwdin's projections, Sb's valence shell holds 1.59 s and 3.69 p electrons, of which the p orbital along the axis of Vzz holds 1.32 electrons, and the two across it 1.18 each on average. These counts move charge from anions to cations, so they compare only between sites with like neighbours, and to about 0.03 electron. In our tests an imbalance of under 0.2 electron followed the gradient poorly. In a few test crystals an s electron was worth about −19 mm/s of shift, and a p electron +1.", "The remaining notes are on the crystal's structure and ground state.", "Without spin–orbit coupling, a narrow gap in r²SCAN of a compound of Sb, Te, Hg or Tl can be too wide as well as too narrow."]}, "run_times": {"this_property": ["r²SCAN single point with electric field gradients (20 atoms, 5×5×5 k-mesh): 28 s on 4 vCPUs (AMD EPYC).", "r²SCAN single point (20 atoms, 5×5×5 k-mesh): 40 s on 4 vCPUs (AMD EPYC).", "Together these used 4.5 vCPU-minutes."]}}